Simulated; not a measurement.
{"material": "amorphous Hf₀.₇Ta₀.₃O₂.₁₅ on Ge", "family": "amorphous insulators on silicon, germanium and other cubic channels", "design": {"channel": "Ge", "host": "Hf", "guest": "Ta", "share": 0.3, "nitrogen": 0}, "what": "one periodic stack of amorphous Hf₀.₇Ta₀.₃O₂.₁₅ and Ge(001), with two interfaces", "formula": "Hf28Ta12Ge88O102", "method": "A stack is periodic, with two abrupt interfaces on Ge(001), and has no native oxide, interlayer, hydrogen or fixed charge. The insulator has just enough extra anions to take the electrons of the faces' cut bonds. The insulator was melted and quenched between the faces by the learned potential PET-MAD, with every mass set to 25 u, under restraints that keep the channel whole, its back bonds free of anions, the anions apart and the film unpolarised. Then r²SCAN relaxed it for up to about eight steps at one k-point, with the channel's inner planes held, and lined up the two sides by the potentials at their atoms. The insulator's edges are medians over 6 cells of the glass alone, which PET-MAD quenched and r²SCAN relaxed. They are from PBE0 with 1/ε∞ of exact exchange, in one snapshot of PET-MAD's zero-point and 300 K vibrations. The channel's edges are HSE06's at r²SCAN's lattice, with the valence edge raised as spin–orbit coupling raises r²SCAN's. The code is our DFT code, but for the channel's lattice and spin–orbit shift and the glass's ε∞, which are VASP's.", "check_against_measurements": {"summary": "This method failed its check, against internal photoemission from one group on 12 channels and photoemission from seven groups on silicon. Between channels, a change in the insulator's conduction edge over the channel's valence edge was 0.68 eV off (root mean square), where 0.5 was allowed and predicting no change gives 0.70. A change of insulator was 0.69 eV off for electrons, against 0.64, and 0.87 for holes, against 0.92. Without silica, both were about twice as far off as predicting no change. Against internal photoemission, the conduction edges of insulators other than silica lay 0.5 eV too low on silicon, on average, and 0.5 eV too high on germanium. Barriers for holes were 0.7 eV too high on average, and Al₂O₃'s and HfO₂'s on silicon 0.9 to 2.3 eV too high. Nine of the alloy channels weren't compared, SiGe among them. The channel's gap, which the barrier for electrons subtracts, is unchecked, as are the density, the permittivity and the bonds.", "properties": {}}, "caveats": ["The potential feels no long-range field, and it sets where the ions near the interface end up, and so the interface's dipole. Melting eight pairs again in r²SCAN moved their mean barriers by up to 0.7 eV, and the standard errors leave that out.", "A stack has a gap if r²SCAN gives it over 0.3 eV at its one k-point. The others are averaged in, and the mean is unsound if they are the majority.", "By our own rule, a cell is partly crystallised if its cations' strongest Bragg peak is over half a perfect crystal's. Glassy ones have 0.15 to 0.4 of it, and some lie between.", "The hybrid's gaps of these glasses can miss those of real films by about 2 eV either way. Silica's is 9.9 eV against a measured 8.9 (Afanas'ev and Stesmans, 2000)."], "against_photoemission": "This very pair wasn't compared. In the check's HfO₂ on Ge, the insulator's conduction edge over the channel's valence edge is 0.52 eV above one group's measured value, and the barrier for holes is within 0.1 eV of what follows from that group's gap of the insulator. This design may miss by another amount.", "this_stack": {"electron_barrier_ev": 2.213, "hole_barrier_ev": 2.932, "r2scan_gap_at_one_k_point_ev": 0.696}, "mean_of_all_stacks": {"electron_barrier_ev": 2.142, "hole_barrier_ev": 2.997, "percent_with_a_gap": 100.0}, "partly_crystallised": false, "strongest_bragg_peak_of_the_cations": 0.306, "mean_atom_of_the_channel_faces": {"bonds_to_insulator_anions": 2.188, "bonds_to_insulator_cations": 0.062, "bonds_along_the_face": 0.0, "share_with_under_four_bonds": 0.0}, "largest_force_left_ev_angstrom": 0.06, "quench_ps": 13.8, "structure_from_learned_potential": {"lattice_angstrom": [[11.361, 0.0, 0.0], [0.0, 11.361, 0.0], [0.0, 0.0, 31.381]], "sites_fractional": [["Ge", 0.9815, 0.0349, 0.4581], ["Ge", 0.3063, 0.2688, 0.4486], ["Ge", 0.0073, 0.452, 0.4537], ["Ge", 0.2688, 0.7833, 0.4628], ["Ge", 0.4968, 0.9848, 0.4578], ["Ge", 0.7648, 0.2706, 0.4547], ["Ge", 0.5046, 0.4936, 0.46], ["Ge", 0.7536, 0.7301, 0.4474], ["Ge", 0.1439, 0.3583, 0.4045], ["Ge", 0.3963, 0.1174, 0.4062], ["Ge", 0.1181, 0.8884, 0.4171], ["Ge", 0.3757, 0.6283, 0.4157], ["Ge", 0.6265, 0.3816, 0.4093], ["Ge", 0.8647, 0.1324, 0.4048], ["Ge", 0.6315, 0.8764, 0.4095], ["Ge", 0.8992, 0.6133, 0.4091], ["Ge", 0.0006, 0.2487, 0.3612], ["Ge", 0.2485, 0.0011, 0.3657], ["Ge", 0.008, 0.7564, 0.3657], ["Ge", 0.2541, 0.5059, 0.3645], ["Ge", 0.508, 0.2538, 0.3623], ["Ge", 0.7476, 0.0001, 0.3621], ["Ge", 0.4997, 0.7498, 0.3656], ["Ge", 0.7562, 0.5016, 0.3637], ["Ge", 0.125, 0.125, 0.3168], ["Ge", 0.375, 0.375, 0.3168], ["Ge", 0.125, 0.625, 0.3168], ["Ge", 0.375, 0.875, 0.3168], ["Ge", 0.625, 0.125, 0.3168], ["Ge", 0.875, 0.375, 0.3168], ["Ge", 0.625, 0.625, 0.3168], ["Ge", 0.875, 0.875, 0.3168], ["Ge", 0.0, 0.0, 0.2715], ["Ge", 0.25, 0.25, 0.2715], ["Ge", 0.0, 0.5, 0.2715], ["Ge", 0.25, 0.75, 0.2715], ["Ge", 0.5, 0.0, 0.2715], ["Ge", 0.75, 0.25, 0.2715], ["Ge", 0.5, 0.5, 0.2715], ["Ge", 0.75, 0.75, 0.2715], ["Ge", 0.125, 0.375, 0.2263], ["Ge", 0.375, 0.125, 0.2263], ["Ge", 0.125, 0.875, 0.2263], ["Ge", 0.375, 0.625, 0.2263], ["Ge", 0.625, 0.375, 0.2263], ["Ge", 0.875, 0.125, 0.2263], ["Ge", 0.625, 0.875, 0.2263], ["Ge", 0.875, 0.625, 0.2263], ["Ge", 0.0, 0.25, 0.181], ["Ge", 0.25, 0.0, 0.181], ["Ge", 0.0, 0.75, 0.181], ["Ge", 0.25, 0.5, 0.181], ["Ge", 0.5, 0.25, 0.181], ["Ge", 0.75, 0.0, 0.181], ["Ge", 0.5, 0.75, 0.181], ["Ge", 0.75, 0.5, 0.181], ["Ge", 0.125, 0.125, 0.1358], ["Ge", 0.375, 0.375, 0.1358], ["Ge", 0.125, 0.625, 0.1358], ["Ge", 0.375, 0.875, 0.1358], ["Ge", 0.625, 0.125, 0.1358], ["Ge", 0.875, 0.375, 0.1358], ["Ge", 0.625, 0.625, 0.1358], ["Ge", 0.875, 0.875, 0.1358], ["Ge", 0.0038, 0.9957, 0.0885], ["Ge", 0.2584, 0.2411, 0.0934], ["Ge", 0.0043, 0.4944, 0.0918], ["Ge", 0.2535, 0.748, 0.0867], ["Ge", 0.5079, 0.9887, 0.0879], ["Ge", 0.7573, 0.236, 0.0885], ["Ge", 0.5038, 0.494, 0.0886], ["Ge", 0.7572, 0.7408, 0.0939], ["Ge", 0.1255, 0.3581, 0.0521], ["Ge", 0.3756, 0.1173, 0.0467], ["Ge", 0.1352, 0.8818, 0.0406], ["Ge", 0.373, 0.6107, 0.0411], ["Ge", 0.6254, 0.3545, 0.0455], ["Ge", 0.8713, 0.1014, 0.0388], ["Ge", 0.6314, 0.8419, 0.0454], ["Ge", 0.8777, 0.6174, 0.0493], ["Ge", 0.0251, 0.2214, 0.0057], ["Ge", 0.2432, 0.0286, 0.9915], ["Ge", 0.9927, 0.7523, 0.0064], ["Ge", 0.2571, 0.4563, 0.003], ["Ge", 0.4877, 0.2447, 0.9978], ["Ge", 0.7703, 0.9339, 0.9939], ["Ge", 0.5096, 0.7188, 0.9944], ["Ge", 0.7468, 0.4932, 0.0056], ["Ta", 0.9133, 0.3862, 0.9189], ["O", 0.2968, 0.7225, 0.928], ["O", 0.5129, 0.2987, 0.9424], ["O", 0.5576, 0.4927, 0.516], ["O", 0.986, 0.1945, 0.5506], ["Ta", 0.2586, 0.8588, 0.5694], ["O", 0.4676, 0.8886, 0.8878], ["O", 0.8862, 0.7234, 0.7426], ["Hf", 0.937, 0.0942, 0.7701], ["O", 0.2292, 0.4, 0.861], ["Hf", 0.7728, 0.7994, 0.7916], ["O", 0.7028, 0.12, 0.8531], ["Hf", 0.3486, 0.3604, 0.914], ["O", 0.0884, 0.0038, 0.7576], ["O", 0.4056, 0.9234, 0.5696], ["O", 0.5796, 0.6362, 0.864], ["O", 0.5459, 0.2032, 0.7628], ["O", 0.0148, 0.5051, 0.9041], ["O", 0.2731, 0.2136, 0.5001], ["O", 0.501, 0.4185, 0.6071], ["Hf", 0.0167, 0.8473, 0.7285], ["O", 0.9136, 0.0262, 0.5992], ["Hf", 0.1288, 0.2518, 0.8516], ["Hf", 0.5964, 0.9721, 0.8405], ["O", 0.976, 0.2367, 0.6387], ["O", 0.0863, 0.4118, 0.5035], ["O", 0.7897, 0.4729, 0.9504], ["O", 0.2285, 0.7697, 0.5186], ["O", 0.0613, 0.592, 0.815], ["O", 0.6475, 0.417, 0.7964], ["O", 0.8156, 0.6305, 0.8252], ["O", 0.472, 0.3086, 0.8576], ["O", 0.2495, 0.7664, 0.6188], ["O", 0.4897, 0.5056, 0.7233], ["O", 0.7664, 0.2539, 0.5893], ["Ta", 0.574, 0.474, 0.6652], ["O", 0.322, 0.01, 0.9415], ["O", 0.4171, 0.5152, 0.8942], ["Hf", 0.3726, 0.1878, 0.7774], ["O", 0.3825, 0.8864, 0.4728], ["O", 0.429, 0.0313, 0.8174], ["O", 0.3289, 0.0309, 0.7434], ["O", 0.8939, 0.4655, 0.7606], ["O", 0.8621, 0.6845, 0.6401], ["O", 0.2362, 0.6451, 0.8551], ["O", 0.0368, 0.1939, 0.7271], ["Hf", 0.0302, 0.3695, 0.735], ["O", 0.8856, 0.8336, 0.9734], ["O", 0.6905, 0.0307, 0.5846], ["O", 0.3913, 0.3857, 0.4683], ["O", 0.5107, 0.2404, 0.5604], ["Ta", 0.653, 0.5878, 0.9185], ["O", 0.2327, 0.9065, 0.8458], ["O", 0.8734, 0.9373, 0.7633], ["O", 0.9363, 0.4296, 0.6833], ["O", 0.4483, 0.8696, 0.9869], ["O", 0.5292, 0.7039, 0.9366], ["Ta", 0.1849, 0.0796, 0.7125], ["O", 0.3006, 0.5696, 0.6866], ["O", 0.8755, 0.3777, 0.4651], ["O", 0.4306, 0.1227, 0.6225], ["O", 0.0661, 0.1609, 0.4739], ["Hf", 0.6131, 0.2478, 0.8932], ["O", 0.0831, 0.6523, 0.9796], ["O", 0.647, 0.4336, 0.8887], ["O", 0.5057, 0.0951, 0.8952], ["O", 0.6922, 0.3523, 0.7], ["O", 0.966, 0.3357, 0.9739], ["Ta", 0.9143, 0.5089, 0.818], ["Hf", 0.8201, 0.3017, 0.649], ["Hf", 0.1078, 0.7706, 0.8364], ["O", 0.1984, 0.2431, 0.5774], ["O", 0.1584, 0.792, 0.775], ["Hf", 0.315, 0.885, 0.7822], ["O", 0.2246, 0.47, 0.947], ["O", 0.9852, 0.1318, 0.8291], ["O", 0.9409, 0.8261, 0.8322], ["Hf", 0.5212, 0.0648, 0.5699], ["O", 0.7687, 0.4882, 0.5446], ["O", 0.0687, 0.6954, 0.6943], ["Ta", 0.1216, 0.2568, 0.5209], ["O", 0.4282, 0.7826, 0.812], ["O", 0.7811, 0.2458, 0.9182], ["O", 0.5468, 0.1004, 0.9798], ["O", 0.5308, 0.6243, 0.648], ["O", 0.73, 0.2313, 0.5081], ["O", 0.1812, 0.1013, 0.655], ["O", 0.7072, 0.4365, 0.6256], ["O", 0.4602, 0.3373, 0.6769], ["O", 0.7124, 0.5847, 0.6886], ["Hf", 0.4815, 0.6618, 0.7583], ["Hf", 0.3288, 0.0473, 0.8729], ["O", 0.8663, 0.3883, 0.8563], ["O", 0.1531, 0.9792, 0.5738], ["Ta", 0.808, 0.9937, 0.6455], ["Hf", 0.4066, 0.7077, 0.8791], ["Hf", 0.6893, 0.7062, 0.6368], ["O", 0.3661, 0.7747, 0.7299], ["O", 0.928, 0.9411, 0.6813], ["Hf", 0.3798, 0.2829, 0.6165], ["O", 0.6487, 0.9298, 0.7854], ["O", 0.6273, 0.5794, 0.9835], ["Hf", 0.8697, 0.1331, 0.8792], ["Hf", 0.638, 0.366, 0.5664], ["O", 0.6759, 0.9284, 0.9468], ["O", 0.073, 0.3604, 0.8028], ["O", 0.6326, 0.6332, 0.4639], ["Ta", 0.5095, 0.9696, 0.9446], ["O", 0.1291, 0.1322, 0.9776], ["O", 0.4015, 0.5632, 0.8052], ["O", 0.2529, 0.3558, 0.6572], ["O", 0.8114, 0.221, 0.7671], ["Hf", 0.8891, 0.6037, 0.6937], ["O", 0.7985, 0.7291, 0.5025], ["O", 0.7674, 0.136, 0.67], ["O", 0.8984, 0.9901, 0.9085], ["O", 0.2428, 0.1462, 0.8215], ["O", 0.2631, 0.2039, 0.8978], ["O", 0.1774, 0.9018, 0.6968], ["Hf", 0.1535, 0.6271, 0.9225], ["Hf", 0.2372, 0.7332, 0.6812], ["O", 0.6938, 0.8741, 0.6527], ["Ta", 0.6883, 0.6157, 0.5258], ["O", 0.646, 0.697, 0.5745], ["Hf", 0.0735, 0.1293, 0.6058], ["Hf", 0.5259, 0.4721, 0.8399], ["O", 0.3502, 0.3355, 0.985], ["Hf", 0.8193, 0.1136, 0.5478], ["O", 0.8839, 0.0116, 0.501], ["O", 0.0072, 0.2447, 0.8993], ["Ta", 0.6732, 0.3011, 0.756], ["O", 0.3432, 0.3658, 0.7774], ["Hf", 0.2248, 0.4939, 0.8077], ["O", 0.6413, 0.6992, 0.7678], ["O", 0.7829, 0.6789, 0.915], ["O", 0.7255, 0.8546, 0.8565], ["O", 0.2673, 0.2277, 0.7254], ["O", 0.0435, 0.7547, 0.8989], ["O", 0.5451, 0.0382, 0.5062], ["Hf", 0.8729, 0.8228, 0.8932], ["O", 0.1721, 0.4669, 0.7405], ["Ta", 0.3232, 0.4145, 0.7068]]}, "structure_after_r2scan": {"lattice_angstrom": [[11.361, 0.0, 0.0], [0.0, 11.361, 0.0], [0.0, 0.0, 31.381]], "sites_fractional": [["Ge", 0.9822, 0.0435, 0.4569], ["Ge", 0.304, 0.2784, 0.4463], ["Ge", 0.0035, 0.4612, 0.4496], ["Ge", 0.2693, 0.7958, 0.4602], ["Ge", 0.4984, 0.9939, 0.4545], ["Ge", 0.7631, 0.2801, 0.4514], ["Ge", 0.5023, 0.5041, 0.4561], ["Ge", 0.7537, 0.7382, 0.4428], ["Ge", 0.1425, 0.3655, 0.4032], ["Ge", 0.3938, 0.125, 0.4055], ["Ge", 0.1187, 0.8964, 0.4161], ["Ge", 0.3738, 0.6383, 0.4151], ["Ge", 0.6241, 0.3881, 0.4078], ["Ge", 0.8653, 0.138, 0.4042], ["Ge", 0.6332, 0.8851, 0.4076], ["Ge", 0.8988, 0.6217, 0.4067], ["Ge", 0.0029, 0.2516, 0.3604], ["Ge", 0.2506, 0.005, 0.3644], ["Ge", 0.0111, 0.7607, 0.3639], ["Ge", 0.2565, 0.5101, 0.3634], ["Ge", 0.509, 0.2562, 0.361], ["Ge", 0.7512, 0.0046, 0.3605], ["Ge", 0.5012, 0.754, 0.3647], ["Ge", 0.7575, 0.5037, 0.3625], ["Ge", 0.125, 0.125, 0.3168], ["Ge", 0.375, 0.375, 0.3168], ["Ge", 0.125, 0.625, 0.3168], ["Ge", 0.375, 0.875, 0.3168], ["Ge", 0.625, 0.125, 0.3168], ["Ge", 0.875, 0.375, 0.3168], ["Ge", 0.625, 0.625, 0.3168], ["Ge", 0.875, 0.875, 0.3168], ["Ge", 0.0, 0.0, 0.2715], ["Ge", 0.25, 0.25, 0.2715], ["Ge", 0.0, 0.5, 0.2715], ["Ge", 0.25, 0.75, 0.2715], ["Ge", 0.5, 0.0, 0.2715], ["Ge", 0.75, 0.25, 0.2715], ["Ge", 0.5, 0.5, 0.2715], ["Ge", 0.75, 0.75, 0.2715], ["Ge", 0.125, 0.375, 0.2263], ["Ge", 0.375, 0.125, 0.2263], ["Ge", 0.125, 0.875, 0.2263], ["Ge", 0.375, 0.625, 0.2263], ["Ge", 0.625, 0.375, 0.2263], ["Ge", 0.875, 0.125, 0.2263], ["Ge", 0.625, 0.875, 0.2263], ["Ge", 0.875, 0.625, 0.2263], ["Ge", 0.0, 0.25, 0.181], ["Ge", 0.25, 0.0, 0.181], ["Ge", 0.0, 0.75, 0.181], ["Ge", 0.25, 0.5, 0.181], ["Ge", 0.5, 0.25, 0.181], ["Ge", 0.75, 0.0, 0.181], ["Ge", 0.5, 0.75, 0.181], ["Ge", 0.75, 0.5, 0.181], ["Ge", 0.125, 0.125, 0.1358], ["Ge", 0.375, 0.375, 0.1358], ["Ge", 0.125, 0.625, 0.1358], ["Ge", 0.375, 0.875, 0.1358], ["Ge", 0.625, 0.125, 0.1358], ["Ge", 0.875, 0.375, 0.1358], ["Ge", 0.625, 0.625, 0.1358], ["Ge", 0.875, 0.875, 0.1358], ["Ge", 0.9988, 0.0, 0.0877], ["Ge", 0.2511, 0.2473, 0.0932], ["Ge", 0.9967, 0.5006, 0.092], ["Ge", 0.2482, 0.7518, 0.0868], ["Ge", 0.5016, 0.9936, 0.0876], ["Ge", 0.7509, 0.241, 0.0879], ["Ge", 0.4991, 0.4983, 0.0884], ["Ge", 0.751, 0.7458, 0.093], ["Ge", 0.1136, 0.3631, 0.0521], ["Ge", 0.3673, 0.1237, 0.0461], ["Ge", 0.1268, 0.8836, 0.0393], ["Ge", 0.3646, 0.6146, 0.0409], ["Ge", 0.618, 0.3597, 0.0439], ["Ge", 0.8617, 0.106, 0.0378], ["Ge", 0.62, 0.8454, 0.0448], ["Ge", 0.8693, 0.6214, 0.0475], ["Ge", 0.012, 0.2304, 0.0047], ["Ge", 0.2305, 0.0375, 0.9923], ["Ge", 0.9805, 0.7575, 0.0044], ["Ge", 0.2425, 0.4634, 0.004], ["Ge", 0.4752, 0.2523, 0.998], ["Ge", 0.7568, 0.9356, 0.9935], ["Ge", 0.4975, 0.7223, 0.9938], ["Ge", 0.7329, 0.5025, 0.0041], ["Ta", 0.8918, 0.3887, 0.9169], ["O", 0.2762, 0.7243, 0.9263], ["O", 0.4957, 0.3056, 0.9428], ["O", 0.5554, 0.5068, 0.512], ["O", 0.9829, 0.2141, 0.5478], ["Ta", 0.248, 0.8868, 0.566], ["O", 0.4498, 0.8939, 0.8875], ["O", 0.87, 0.7453, 0.7396], ["Hf", 0.9168, 0.1169, 0.7674], ["O", 0.1987, 0.4159, 0.8664], ["Hf", 0.7573, 0.8147, 0.7896], ["O", 0.6838, 0.1263, 0.8528], ["Hf", 0.3273, 0.3663, 0.9155], ["O", 0.07, 0.0315, 0.7547], ["O", 0.395, 0.9504, 0.5644], ["O", 0.5551, 0.6389, 0.8621], ["O", 0.5253, 0.2227, 0.7578], ["O", 0.9831, 0.5134, 0.8932], ["O", 0.2722, 0.2261, 0.4985], ["O", 0.497, 0.4391, 0.6018], ["Hf", 0.0001, 0.8729, 0.7269], ["O", 0.9076, 0.0522, 0.5988], ["Hf", 0.1124, 0.2629, 0.8516], ["Hf", 0.5779, 0.9784, 0.8393], ["O", 0.9687, 0.2695, 0.635], ["O", 0.0818, 0.4255, 0.4997], ["O", 0.7713, 0.4791, 0.9483], ["O", 0.2222, 0.7949, 0.5155], ["O", 0.0476, 0.6075, 0.8123], ["O", 0.62, 0.434, 0.7933], ["O", 0.8039, 0.6398, 0.8264], ["O", 0.4535, 0.3034, 0.8591], ["O", 0.2392, 0.8005, 0.6165], ["O", 0.4612, 0.5327, 0.7178], ["O", 0.7618, 0.2743, 0.5871], ["Ta", 0.562, 0.4976, 0.6603], ["O", 0.3076, 0.0182, 0.9421], ["O", 0.3923, 0.5173, 0.8916], ["Hf", 0.3591, 0.2079, 0.7805], ["O", 0.3937, 0.8854, 0.4687], ["O", 0.4125, 0.0475, 0.8174], ["O", 0.3112, 0.0537, 0.7436], ["O", 0.8826, 0.4723, 0.7665], ["O", 0.8494, 0.7112, 0.6355], ["O", 0.2213, 0.6593, 0.8527], ["O", 0.0207, 0.2239, 0.7258], ["Hf", 0.0201, 0.3965, 0.7369], ["O", 0.872, 0.8394, 0.9719], ["O", 0.685, 0.0526, 0.5818], ["O", 0.3844, 0.4005, 0.4639], ["O", 0.5057, 0.2602, 0.5556], ["Ta", 0.6322, 0.5917, 0.9156], ["O", 0.2176, 0.9169, 0.8451], ["O", 0.8578, 0.9577, 0.7628], ["O", 0.9235, 0.4575, 0.6852], ["O", 0.435, 0.872, 0.9857], ["O", 0.5067, 0.7033, 0.9352], ["Ta", 0.1718, 0.1108, 0.713], ["O", 0.2722, 0.5967, 0.6759], ["O", 0.8678, 0.3939, 0.4599], ["O", 0.4227, 0.145, 0.6177], ["O", 0.0657, 0.1714, 0.4717], ["Hf", 0.595, 0.2525, 0.8939], ["O", 0.0593, 0.6563, 0.974], ["O", 0.6217, 0.437, 0.8862], ["O", 0.4894, 0.0982, 0.8956], ["O", 0.6736, 0.3786, 0.6971], ["O", 0.9556, 0.345, 0.9713], ["Ta", 0.904, 0.5183, 0.8241], ["Hf", 0.8116, 0.3271, 0.647], ["Hf", 0.0891, 0.7826, 0.8339], ["O", 0.1944, 0.2641, 0.5745], ["O", 0.138, 0.8178, 0.7731], ["Hf", 0.2975, 0.9057, 0.781], ["O", 0.2038, 0.4774, 0.9485], ["O", 0.9635, 0.1484, 0.8264], ["O", 0.9226, 0.8387, 0.8299], ["Hf", 0.5162, 0.0856, 0.5655], ["O", 0.7653, 0.5058, 0.5415], ["O", 0.0525, 0.7237, 0.6913], ["Ta", 0.1194, 0.2716, 0.5174], ["O", 0.416, 0.8051, 0.8095], ["O", 0.7659, 0.2521, 0.9183], ["O", 0.5333, 0.1066, 0.9787], ["O", 0.5179, 0.6464, 0.6423], ["O", 0.7292, 0.2468, 0.5055], ["O", 0.1717, 0.1322, 0.6552], ["O", 0.7001, 0.4595, 0.6224], ["O", 0.4436, 0.3649, 0.6706], ["O", 0.6989, 0.6113, 0.6841], ["Hf", 0.4652, 0.6831, 0.7581], ["Hf", 0.3116, 0.0563, 0.8733], ["O", 0.8412, 0.3833, 0.8552], ["O", 0.1447, 0.0092, 0.5704], ["Ta", 0.7942, 0.0193, 0.6428], ["Hf", 0.3897, 0.7168, 0.8775], ["Hf", 0.6768, 0.731, 0.6321], ["O", 0.3469, 0.7934, 0.7284], ["O", 0.91, 0.9659, 0.6801], ["Hf", 0.3734, 0.3036, 0.6102], ["O", 0.6327, 0.9444, 0.7838], ["O", 0.6122, 0.5875, 0.982], ["Hf", 0.8518, 0.1409, 0.8772], ["Hf", 0.6364, 0.3846, 0.5628], ["O", 0.6622, 0.9339, 0.9464], ["O", 0.0667, 0.3751, 0.8028], ["O", 0.6301, 0.646, 0.4595], ["Ta", 0.4958, 0.9756, 0.9445], ["O", 0.117, 0.1396, 0.9778], ["O", 0.3848, 0.5853, 0.8037], ["O", 0.2383, 0.3778, 0.6497], ["O", 0.7858, 0.2355, 0.7642], ["Hf", 0.8761, 0.6321, 0.6896], ["O", 0.7993, 0.7388, 0.4977], ["O", 0.757, 0.1628, 0.6674], ["O", 0.8814, 0.9956, 0.9047], ["O", 0.2228, 0.1543, 0.8216], ["O", 0.2439, 0.212, 0.8979], ["O", 0.1609, 0.9314, 0.6952], ["Hf", 0.1357, 0.6291, 0.9185], ["Hf", 0.22, 0.7664, 0.6784], ["O", 0.6796, 0.8984, 0.6488], ["Ta", 0.685, 0.632, 0.5216], ["O", 0.641, 0.7174, 0.5693], ["Hf", 0.0676, 0.1566, 0.6048], ["Hf", 0.4922, 0.4685, 0.837], ["O", 0.3339, 0.3428, 0.9855], ["Hf", 0.8182, 0.1318, 0.5455], ["O", 0.8839, 0.0257, 0.5002], ["O", 0.9902, 0.2491, 0.8985], ["Ta", 0.6523, 0.3215, 0.7525], ["O", 0.339, 0.3786, 0.7961], ["Hf", 0.2123, 0.5072, 0.8106], ["O", 0.6275, 0.7134, 0.7658], ["O", 0.7596, 0.6867, 0.9128], ["O", 0.7065, 0.8612, 0.8543], ["O", 0.2578, 0.2593, 0.7283], ["O", 0.0249, 0.7594, 0.8955], ["O", 0.5453, 0.0523, 0.5026], ["Hf", 0.8546, 0.8276, 0.8909], ["O", 0.1748, 0.4845, 0.7411], ["Ta", 0.3025, 0.4478, 0.6969]]}, "definitions": "The barrier for holes is the channel's valence edge less the insulator's, and that for electrons is the insulator's conduction edge less the channel's. By our own rule, the glass's valence edge passes over one filled level for every 20 anions, which in oxides usually puts it 0.2 to 0.7 eV under the highest, and with nitrogen can put it further. Its conduction edge passes over up to as many empty levels that are spread over fewer than ten atoms.", "run_times": ["r²SCAN and HSE06 on the channel's crystal in our DFT code (8 atoms): 44 s on 16 vCPUs (Intel Xeon).", "melt, quench and vibrations of the glass with PET-MAD, 6 runs (104 atoms): 1,465 to 3,469 s each on 4 vCPUs (AMD EPYC, Intel Xeon).", "r²SCAN relaxation of the glass in our DFT code, 6 runs (104 atoms): 164 to 480 s each on 16 vCPUs (AMD EPYC).", "levels of the glass in our DFT code, once with HSE06 and twice with dielectric-dependent PBE0, 6 runs (104 atoms): 425 to 805 s each on 16 vCPUs (AMD EPYC, Intel Xeon).", "melt and quench of the insulator on the channel with PET-MAD, 10 runs (230 atoms): 439 to 1,492 s each on 16 vCPUs (AMD EPYC, Intel Xeon).", "r²SCAN relaxation of the stack in our DFT code, 10 runs (230 atoms): 470 to 697 s each on 16 vCPUs (AMD EPYC, Intel Xeon)."]}